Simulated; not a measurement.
{"formula": "LaRuIn4", "space_group": "Pmma", "property": "plasma frequency and Fermi velocity", "method": {"name": "r²SCAN", "program": "The DFT code and BoltzTraP2 26.3.1", "known_error": "In our tests on 28 metals, its plasma frequencies missed the measured ones by 13% in the median and were mostly too high, most of all in the magnets Fe and FeSn, at 1.7 and 2.6 times the measured."}, "notes": ["BoltzTraP2 interpolated the bands from 340 irreducible k-points. The sums over the Fermi surface are at 300 K, without spin–orbit coupling. The plasma frequency is Drude's, unscreened. All electrons are taken to have one mean free path λ, which isn't calculated. Correlations that make electrons heavier are left out."], "structure": {"cell": {"a": 8.51, "b": 4.439, "c": 7.486}, "sites": [["La", "2e", 0.25, 0, 0.3913], ["Ru", "2e", 0.25, 0, 0.7973], ["In", "2a", 0, 0, 0], ["In", "2f", 0.25, 0.5, 0.053], ["In", "4j", 0.0646, 0.5, 0.6882]], "relaxed_in": "r²SCAN", "starting_structure": "a calculated one from the Alexandria database"}, "values": {"plasma_frequency_eV": 3.23, "rms_fermi_velocity_1e5_m_per_s": 5.02, "resistivity_times_mean_free_path_1e-16_ohm_m2": 25.1, "lowest_plasma_frequency_eV": 2.83, "highest_plasma_frequency_eV": 3.77, "resistivity_times_mean_free_path_along_best_axis_1e-16_ohm_m2": 18.2, "resistivity_times_mean_free_path_along_worst_axis_1e-16_ohm_m2": 32.5}, "ground_state": {"method": "r²SCAN", "program": "dft", "energy_above_hull_meV_per_atom": 0, "magnetic_order": "none"}, "notes_on_the_results": {"notes": ["The plasma frequency is 3.77 eV along b, 3.00 along c and 2.83 along a, with a root mean square of 3.23. On their own k-mesh, these sums have 0.37 states per eV and atom at the Fermi level.", "The resistivity times λ is 18.2 × 10⁻¹⁶ Ω m² along b, 29.4 along c and 32.5 along a, with a harmonic mean of 25.1."]}, "run_times": {"this_property": ["r²SCAN single point with band energies, 5 runs (12 atoms, 168 k-points): from 11 s (bands at 60 k-points) to 29 s (bands at 320 k-points) on 16 vCPUs (AMD EPYC), summing to 1.8 min.", "BoltzTraP2, band interpolation and Boltzmann transport, 3 runs (12 atoms): from 3 s (5 bands, 60 irreducible k-points) to 4 s (6 bands, 340 irreducible k-points) on 4 vCPUs (AMD EPYC), summing to 11 s.", "Together these used 30 vCPU-minutes."]}}